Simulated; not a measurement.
{"formula": "Pb5(PO4)3Cl", "space_group": "P6_3/m", "property": "relaxed structure and ground state", "method": {"name": "BLYP", "program": "dft", "in_general": "The crystal is relaxed with density functional theory in a plane-wave PAW code, using BLYP, a GGA functional, with spin. DFT starts from a learned potential's guess (PET-MAD or PET-OMat) where that lies near the starting structure, and from the starting structure too where the guess goes far. A few collinear magnetic orders are tried wherever a moment survives, and the relaxation keeps the starting symmetry unless such an order lowers it. All this is at 0 K, for perfectly ordered crystals, without zero-point energy, spin–orbit coupling, a Hubbard U or long-range dispersion forces.", "caveats": ["Spin–orbit coupling, which is left out, may narrow this gap. In our tests on 186 insulators with lead, pooled over methods from PBE and r²SCAN to hybrids and G₀W₀, it took 0.3 eV off the gap in the median, and up to 1.4."]}, "values": {"volume_Å3_per_atom": 16.59, "density_g_per_cm3": 6.46, "formation_energy_eV_per_atom": -1.892, "band_gap_eV": 3.44, "least_direct_gap_eV": 3.6, "magnetic_order": "none"}, "structure": {"cell": {"a": 10.391, "c": 7.452}, "sites": [["Pb", "4f", "1/3", "2/3", 0.0068], ["Pb", "6h", 0.2655, 0.0251, 0.25], ["P", "6h", 0.4132, 0.3811, 0.25], ["O", "6h", 0.1376, 0.6462, 0.25], ["O", "6h", 0.5319, 0.1216, 0.25], ["O", "12i", 0.0851, 0.3622, 0.5813], ["Cl", "2b", 0, 0, 0]], "relaxed_in": "BLYP", "starting_structure": "a measured one from the Crystallography Open Database", "before_relaxation": {"space_group": "P6_3/m", "cell": {"a": 10.002, "c": 7.341}, "sites": [["Pb", "4f", "1/3", "2/3", 0.0048], ["Pb", "6h", 0.2547, 0.006, 0.25], ["P", "6h", 0.4104, 0.3785, 0.25], ["O", "6h", 0.1437, 0.6554, 0.25], ["O", "6h", 0.5248, 0.1154, 0.25], ["O", "12i", 0.0866, 0.3616, 0.5802], ["Cl", "2b", 0, 0, 0]]}}, "measured": ["Measured at an unlisted temperature: a = 10.002 Å and c = 7.341 Å (Mills et al., American Mineralogist 97, 415, 2012; COD 9016900). The relaxed volume is 9.6% larger. In the measured cell, the relaxed fractional coordinates put every atom within 0.17 Å of its measured place."], "notes_on_the_results": {"notes": ["Relaxed Pb₅(PO₄)₃Cl: space group P6_3/m, 42 atoms in the primitive cell, 16.59 Å³ per atom, 6.46 g/cm³", "Neighbours: Pb1 has 9 O (3 at 2.65, 3 at 2.72 and 3 at 2.99 Å). Pb2 has 5 O (1 at 2.43, 2 at 2.61 and 2 at 2.75 Å) and 2 Cl at 3.23 Å. P has 4 O (1 at 1.55, 2 at 1.57 and 1 at 1.59 Å). O1 has 1 P at 1.55 Å and 2 Pb at 2.65 Å. O2 and O3 have 1 P at 1.57 to 1.59 Å and 3 Pb at 2.43 to 2.99 Å. Cl has 6 Pb at 3.23 Å. The shortest Pb–P distance is 3.22 Å and Pb–Pb 3.63 Å.", "Formation energy: −1.892 eV per atom, from fcc Pb (space group Fm-3m), black P (space group Cmce; measured enthalpies usually start from red P or else from white P, which lies higher), O₂ molecules and Cl₂ molecules.", "Magnetism: no moments survive from a start with parallel spins.", "Band gap (BLYP): 3.44 eV, indirect, from a point near k = (0, 0, 0.4) to Γ. The least direct gap is 3.60 eV, at Γ. Spin–orbit coupling, which is left out, may narrow this gap. In our tests on 186 insulators with lead, pooled over methods from PBE and r²SCAN to hybrids and G₀W₀, it took 0.3 eV off the gap in the median, and up to 1.4. Here k is in the reciprocal axes of the conventional cell."]}, "run_times": {"this_calculation": ["The learned potential PET-MAD, first guess at the structure, which DFT may not use (42 atoms): 20 s on 4 vCPUs (AMD EPYC).", "BLYP single point (42 atoms, 36 k-points, spin-polarised): 12 s on 16 vCPUs (AMD EPYC).", "BLYP relaxation, 2 runs (42 atoms): 15 s (80 k-points, 2 steps) and 17 s (36 k-points, 9 steps) on 16 vCPUs.", "BLYP single point with band energies, 2 runs (42 atoms, 3×3×3 k-mesh): 9 s (bands at 9 k-points) and 18 s (bands at 29 k-points) on 16 vCPUs.", "Together these used 20 vCPU-minutes."]}}